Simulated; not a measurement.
{"formula": "Ti4SnC2Bi", "space_group": "P-6m2", "property": "relaxed structure and formation energy", "method": {"name": "r²SCAN", "program": "our DFT code", "known_error": "On alloys and other crystals with few anions or none in our tests, it missed measured formation enthalpies by 0.05 eV per atom and volumes by 1.5% on average. Its competing phases and elements may have used any of our builds. Put on one zero, their energies agreed within 0.13 meV per atom in nine of ten, but about one magnetic run in fifty ended in another state."}, "notes": ["A learned potential took the relaxation's first steps, and DFT finished it. No distortion of lower symmetry was looked for, except any that an order of spins or orbitals brings, so the crystal may be unstable against one.", "The values with spin–orbit coupling rest on a further run, with no atom moved. All the others leave it out.", "The hull is built from a list of measured and predicted phases of these elements, in the same method. Most of those were relaxed by a learned potential and then loosely by DFT, which in a few left the potential's cell as it was.", "In our tests the cohesive energies of 22 transition metals missed by 0.4 eV per atom on average, and a compound carries its elements' errors in proportion.", "Without spin–orbit coupling, which lowers free atoms of Tl, Pb, Bi and Po, the cohesive energy is too high.", "The states at the Fermi level are averaged over about 0.1 eV.", "A label such as Ti1 counts that element's sites, in the structure's order.", "Our list of phases has no other structure of this formula, so none was compared.", "r²SCAN puts grey tin, the reference for Sn, about 0.1 eV per atom too far below white tin, the metal (against the real difference in Mehl et al., arXiv:2010.07168). So a metal's formation energy can be about 0.1 eV too high for each Sn atom, as our fit to measured intermetallics also finds, with a wide scatter. That changes its energy above the hull only where elemental Sn is a competing phase."], "structure": {"cell": {"a": 3.225, "c": 13.702}, "sites": [["Ti", "2g", 0, 0, 0.3258], ["Ti", "2h", "1/3", "2/3", 0.1689], ["Sn", "1a", 0, 0, 0], ["C", "2i", "2/3", "1/3", 0.2487], ["Bi", "1d", "1/3", "2/3", 0.5]], "relaxed_in": "r²SCAN", "before_relaxation": {"source": "a calculated one from the Open Quantum Materials Database", "space_group": "P-6m2", "cell": {"a": 3.237, "c": 13.712}, "sites": [["Ti", "2g", 0, 0, 0.3265], ["Ti", "2h", "1/3", "2/3", 0.17], ["Sn", "1a", 0, 0, 0], ["C", "2i", "2/3", "1/3", 0.2493], ["Bi", "1d", "1/3", "2/3", 0.5]]}}, "values": {"formation_energy_eV_per_atom": -0.691, "energy_above_hull_meV_per_atom": 45, "cohesive_energy_eV_per_atom": 5.63, "band_gap_eV": 0.0, "states_at_fermi_level_per_eV_per_atom": 0.58, "unenhanced_sommerfeld_coefficient_mJ_per_K2_per_mol_of_atoms": 1.37, "density_g_per_cm3": 7.31, "volume_Å3_per_atom": 15.43, "magnetic_order": "none", "formation_energy_with_spin_orbit_eV_per_atom": -0.682, "band_gap_with_spin_orbit_eV": 0.0, "states_at_fermi_level_with_spin_orbit_per_eV_per_atom": 0.59, "dimensions_of_bonding": 3, "is_polar": false, "nearest_neighbours_Å": {"Ti–C": 2.14, "Ti–Sn": 2.97, "Ti–Bi": 3.03}, "neighbours": {"Ti1": "3 C at 2.14 Å, 9 Ti (3 at 2.84 and 6 at 3.23 Å) and 3 Bi at 3.03 Å", "Ti2": "3 C at 2.16 Å, 9 Ti (3 at 2.84 and 6 at 3.23 Å) and 3 Sn at 2.97 Å", "Sn": "6 Ti at 2.97 Å and 6 Sn at 3.23 Å [anticuboctahedron]", "C": "6 Ti (3 at 2.14 and 3 at 2.16 Å) [CTi₆ octahedron, angles 83 to 98°]", "Bi": "6 Ti at 3.03 Å and 6 Bi at 3.23 Å [anticuboctahedron]"}, "lowest_mixture_of_other_formulas": [{"formula": "Ti2CBi", "space_group": "P2_1/m", "share_of_atoms": 0.5, "formation_energy_eV_per_atom": -0.673, "structure_is_by_analogy": true}, {"formula": "Ti2SnC", "space_group": "P6_3/mmc", "share_of_atoms": 0.5, "formation_energy_eV_per_atom": -0.8, "structure_is_from": "the Materials Project"}], "energy_above_that_mixture_meV_per_atom": 45}, "repeats": [{"of": "relaxation and ground state", "report": ["VASP relaxed Ti₄SnC₂Bi again in r²SCAN, from our DFT code's structure but with its own starting spins, with VASP's own PAW files and energies of the elements. Our DFT code's values are in brackets.", "It has space group P-6m2, with a = 3.228 Å (3.225 Å), c = 13.693 Å (13.702 Å), and no atom shifted by more than 0.003 Å within the cell.", "Formation energy: −0.688 eV per atom (−0.691).", "Volume: 15.44 Å³ per atom (15.43).", "Gap: 0.00 eV (0.00)."], "run_times": {"this_calculation": ["The learned potential PET-OMat, finite-difference Hessian to precondition DFT's relaxation, 2 runs (8 atoms): 9 s each on 4 vCPUs (AMD EPYC)."]}}], "notes_on_the_results": {"notes": ["Through its 3 C, each Ti shares edges with 3 Ti, and corners with 9 Ti (Ti–C–Ti 97 to 179°). That count leaves out Sn and Bi.", "The formation energy is relative to ω-Ti (lower in r²SCAN than its usual form), grey Sn, graphite and rhombohedral Bi.", "No lower state came from starting with parallel or opposed spins."]}, "run_times": {"relaxation_and_ground_state": ["The learned potential PET-MAD, first guess at the structure, which DFT may not use (8 atoms): 9 s on 4 vCPUs (AMD EPYC).", "Our DFT code, r²SCAN single point, 11 runs: from 7 s (8 atoms, 363 k-points, light settings) to 38 s (16 atoms, 242 k-points, spin-polarised, light settings) on 4 vCPUs (AMD EPYC), summing to 2.7 min.", "Our DFT code, r²SCAN single point, 2 runs (16 atoms, spin-polarised, light settings): 26 s (288 k-points) and 26 s (216 k-points) on 16 vCPUs (AMD EPYC).", "Our DFT code, r²SCAN relaxation (8 atoms, 432 k-points, 5 steps): 22 s on 4 vCPUs (AMD EPYC).", "Our DFT code, r²SCAN relaxation (8 atoms, 900 k-points, 4 steps): 9 s on 16 vCPUs (AMD EPYC).", "Our DFT code, r²SCAN single point with band energies (8 atoms, 432 k-points, bands at 150 k-points): 26 s on 4 vCPUs (AMD EPYC).", "Our DFT code, r²SCAN single point with density of states (8 atoms, 243 k-points, 1,944-point k-mesh for the density of states): 17 s on 4 vCPUs (AMD EPYC).", "Our DFT code, r²SCAN+SOC single point with density of states (8 atoms, 243 k-points, 1,944-point k-mesh for the density of states): 21 s on 16 vCPUs (AMD EPYC).", "Together these used 38 vCPU-minutes."]}}